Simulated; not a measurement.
{"formula": "C7H4BClF3KO", "space_group": "P2_1/c", "property": "one free layer's structure and bands, and the energy to peel it off the crystal", "method": {"name": "r²SCAN+rVV10, with HSE06 for the gap that is marked so", "program": "dft", "known_error": "In our tests its exfoliation energies lay within the wide scatter of measurements for three crystals and 35% under the one measurement for a fourth, the gaps of 11 monolayers were on average a fifth narrower than tunnelling spectra give on a substrate (which itself narrows them), and the ionisation energies of three dichalcogenides were within 0.15 eV of the usual values on a substrate, so that with the narrow gaps their affinities came out 0.4 to 0.6 eV too large, while wide-gap BN's ionisation energy was 1.5 eV too small. Those tests were all without HSE06."}, "notes": ["X lies along the layer's a, and Y along its b.", "The layer's values leave out spin–orbit coupling.", "The shortest contact between the crystal's layers is H–H.", "The layer was relaxed with about 14 Å of vacuum between its images, keeping its symmetry, and wasn't tested for distortions or unstable vibrations. Its cell is converged to about 0.3% by its stress, with any steps made between relaxations in fixed cells.", "The space group and the ground state are the bulk crystal's, as are the sizes of the errors in the later notes, though their warnings about the method hold for the layer too.", "The remaining notes are on the crystal's structure and ground state.", "The gap in r²SCAN+rVV10 is typically 20 to 30% too narrow, by our tests."], "caution": "Some of these results are doubtful; see the notes after them.", "values": {"exfoliation_energy_meV_per_Å2": 12.2, "exfoliation_energy_meV_per_atom": 8, "layer_band_gap_eV": 3.02, "layer_gap_is_direct": null, "layer_least_direct_gap_eV": 3.03, "layer_least_direct_gap_at": "Γ", "layer_band_gap_hse06_eV": 4.22, "layer_ionisation_energy_eV": 6.06, "layer_electron_affinity_eV": 3.04, "layer_magnetic_order": "none", "layer_thickness_between_outermost_nuclei_Å": 16.44, "layer_strain_when_freed_percent": {"least": -0.3, "greatest": -0.1}, "layer_spacing_in_the_crystal_Å": 17.89, "shortest_contact_between_layers_Å": 2.59}, "structure": {"free_layer": {"layer_group_in_its_standard_setting": "p2_1/b11", "cell": {"a": 6.74, "b": 7.206, "gamma": 90.0}, "columns": ["element", "x", "y", "height_Å"], "atoms": [["K", 0.1017, 0.6548, -1.202], ["K", 0.3983, 0.1548, -1.202], ["K", 0.6017, 0.8452, 1.202], ["K", 0.8983, 0.3452, 1.202], ["H", 0.596, 0.6373, -7.901], ["H", 0.904, 0.1373, -7.901], ["H", 0.6962, 0.1107, -5.846], ["H", 0.8038, 0.6107, -5.846], ["H", 0.1036, 0.8174, -5.501], ["H", 0.3964, 0.3174, -5.501], ["H", 0.1919, 0.2906, -3.486], ["H", 0.3081, 0.7906, -3.486], ["H", 0.6919, 0.2094, 3.486], ["H", 0.8081, 0.7094, 3.486], ["H", 0.6036, 0.6826, 5.501], ["H", 0.8964, 0.1826, 5.501], ["H", 0.1962, 0.3893, 5.846], ["H", 0.3038, 0.8893, 5.846], ["H", 0.096, 0.8627, 7.901], ["H", 0.404, 0.3627, 7.901], ["B", 0.5806, 0.6371, -1.864], ["B", 0.9194, 0.1371, -1.864], ["B", 0.0806, 0.8629, 1.864], ["B", 0.4194, 0.3629, 1.864], ["C", 0.5361, 0.6717, -6.928], ["C", 0.9639, 0.1717, -6.928], ["C", 0.161, 0.2282, -6.809], ["C", 0.339, 0.7282, -6.809], ["C", 0.651, 0.6571, -5.784], ["C", 0.849, 0.1571, -5.784], ["C", 0.2436, 0.2725, -5.577], ["C", 0.2564, 0.7725, -5.577], ["C", 0.5701, 0.6963, -4.524], ["C", 0.9299, 0.1963, -4.524], ["C", 0.1275, 0.2546, -4.443], ["C", 0.3725, 0.7546, -4.443], ["C", 0.6909, 0.6695, -3.3], ["C", 0.8091, 0.1695, -3.3], ["C", 0.1909, 0.8305, 3.3], ["C", 0.3091, 0.3305, 3.3], ["C", 0.6274, 0.2454, 4.443], ["C", 0.8726, 0.7454, 4.443], ["C", 0.0701, 0.8037, 4.524], ["C", 0.4299, 0.3037, 4.524], ["C", 0.7436, 0.2275, 5.577], ["C", 0.7564, 0.7275, 5.577], ["C", 0.151, 0.8429, 5.784], ["C", 0.349, 0.3429, 5.784], ["C", 0.661, 0.2718, 6.809], ["C", 0.839, 0.7718, 6.809], ["C", 0.0361, 0.8283, 6.928], ["C", 0.4639, 0.3283, 6.928], ["O", 0.6266, 0.1598, -3.385], ["O", 0.8734, 0.6598, -3.385], ["O", 0.1265, 0.3402, 3.385], ["O", 0.3735, 0.8402, 3.385], ["Cl", 0.1913, 0.7391, -8.222], ["Cl", 0.3087, 0.2391, -8.222], ["Cl", 0.6913, 0.7609, 8.222], ["Cl", 0.8087, 0.2609, 8.222], ["F", 0.0634, 0.995, -1.969], ["F", 0.4366, 0.495, -1.969], ["F", 0.0224, 0.2978, -1.385], ["F", 0.4776, 0.7978, -1.385], ["F", 0.717, 0.587, -0.851], ["F", 0.783, 0.087, -0.851], ["F", 0.217, 0.913, 0.851], ["F", 0.283, 0.413, 0.851], ["F", 0.5224, 0.2022, 1.385], ["F", 0.9777, 0.7022, 1.385], ["F", 0.5634, 0.505, 1.969], ["F", 0.9366, 0.005, 1.969]], "relaxed_in": "r²SCAN+rVV10"}, "bulk_crystal": {"cell": {"a": 17.894, "b": 6.761, "c": 7.215, "beta": 91.38}, "sites": [["K", "4e", 0.0675, 0.1152, 0.3581], ["H", "4e", 0.1937, 0.1809, 0.7345], ["H", "4e", 0.3042, 0.105, 0.2372], ["H", "4e", 0.3255, 0.6981, 0.9477], ["H", "4e", 0.4382, 0.5864, 0.4492], ["B", "4e", 0.1019, 0.5943, 0.3718], ["C", "4e", 0.1837, 0.6999, 0.3555], ["C", "4e", 0.2466, 0.1215, 0.7844], ["C", "4e", 0.2516, 0.575, 0.344], ["C", "4e", 0.309, 0.2573, 0.2821], ["C", "4e", 0.3215, 0.6499, 0.4003], ["C", "4e", 0.3772, 0.1656, 0.8432], ["C", "4e", 0.3844, 0.5303, 0.4013], ["O", "4e", 0.1897, 0.6185, 0.8665], ["Cl", "4e", 0.4544, 0.1793, 0.3522], ["F", "4e", 0.045, 0.7343, 0.4037], ["F", "4e", 0.0789, 0.0138, 0.71], ["F", "4e", 0.103, 0.043, 1.02]], "relaxed_in": "r²SCAN+rVV10", "starting_structure": "a measured one from the Crystallography Open Database"}}, "ground_state": {"method": "r²SCAN+rVV10", "program": "dft", "energy_above_hull_meV_per_atom": 260, "magnetic_order": "none"}, "notes_on_the_results": {"notes": ["The layer's gap comes out indirect, with its valence top at Y and its conduction bottom at Γ, but by under 0.1 eV, too little for the method to settle.", "In HSE06, by the DFT code, at the same positions and without spin–orbit coupling, the layer's gap is 4.22 eV, direct or nearly so. The crystal's gap in HSE06 is 4.21 eV."]}, "run_times": {"this_property": ["r²SCAN+rVV10 single point, 8 runs (72 atoms): from 18 s (32 k-points) to 24 s (16 k-points, cell with vacuum) on 16 vCPUs (AMD EPYC), summing to 2.8 min.", "r²SCAN+rVV10 relaxation in a fixed cell, 5 runs (72 atoms): from 53 s (16 k-points, cell with vacuum, 9 steps) to 1.7 min (16 k-points, cell with vacuum, 12 steps) on 16 vCPUs (AMD EPYC), summing to 5.5 min.", "r²SCAN+rVV10 single point with band energies, 2 runs (72 atoms, 16 k-points, cell with vacuum): 47 s (bands at 33 k-points) and 56 s (bands at 36 k-points) on 16 vCPUs (AMD EPYC).", "HSE06 single point with band energies, 2 runs (72 atoms, bands at 3 k-points): 45 s (12 k-points) and 59 s (9 k-points, cell with vacuum) on 32 vCPUs (AMD EPYC).", "Together these used 3.6 vCPU-hours."]}}